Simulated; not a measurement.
{"formula": "BaMg2Ge", "space_group": "P4/nmm", "property": "plasma frequency and Fermi velocity", "method": {"name": "r²SCAN", "program": "The DFT code and BoltzTraP2 26.3.1", "known_error": "In our tests on 28 metals, its plasma frequencies missed the measured ones by 13% in the median and were mostly too high, most of all in the magnets Fe and FeSn, at 1.7 and 2.6 times the measured."}, "notes": ["BoltzTraP2 interpolated the bands from 98 irreducible k-points. The sums over the Fermi surface are at 300 K, without spin–orbit coupling. The plasma frequency is Drude's, unscreened. All electrons are taken to have one mean free path λ, which isn't calculated. Correlations that make electrons heavier are left out."], "structure": {"origin_choice": 2, "cell": {"a": 4.611, "c": 10.766}, "sites": [["Ba", "2c", 0.25, 0.25, 0.2535], ["Mg", "2a", 0.75, 0.25, 0], ["Mg", "2c", 0.25, 0.25, 0.5774], ["Ge", "2c", 0.25, 0.25, 0.8505]], "relaxed_in": "r²SCAN", "starting_structure": "a calculated one from the Alexandria database"}, "values": {"plasma_frequency_eV": 2.58, "rms_fermi_velocity_1e5_m_per_s": 5.95, "resistivity_times_mean_free_path_1e-16_ohm_m2": 46.5, "lowest_plasma_frequency_eV": 1.07, "highest_plasma_frequency_eV": 3.06, "resistivity_times_mean_free_path_along_best_axis_1e-16_ohm_m2": 32.8, "resistivity_times_mean_free_path_along_worst_axis_1e-16_ohm_m2": 285}, "ground_state": {"method": "r²SCAN", "program": "dft", "energy_above_hull_meV_per_atom": 91, "magnetic_order": "none"}, "notes_on_the_results": {"notes": ["The plasma frequency is 3.06 eV in the ab plane and 1.07 along c, with a root mean square of 2.58. On their own k-mesh, these sums have 0.21 states per eV and atom at the Fermi level.", "The resistivity times λ is 32.8 × 10⁻¹⁶ Ω m² in the ab plane and 285 along c, with a harmonic mean of 46.5."]}, "run_times": {"this_property": ["r²SCAN single point with band energies, 2 runs (8 atoms, 196 k-points): 14 s (bands at 40 k-points) and 15 s (bands at 98 k-points) on 4 vCPUs (Intel Xeon).", "r²SCAN single point with band energies (8 atoms, 196 k-points, bands at 320 k-points): 11 s on 16 vCPUs (AMD EPYC).", "BoltzTraP2, band interpolation and Boltzmann transport, 2 runs (8 atoms, 5 bands): 3 s (98 irreducible k-points) and 6 s (40 irreducible k-points) on 4 vCPUs (Intel Xeon).", "Together these used 5.5 vCPU-minutes."]}}